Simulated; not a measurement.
{"formula": "Sc4AgAu5", "space_group": "P4/mmm", "property": "Bader charges", "method": {"name": "r²SCAN, with Bader's analysis of the density", "program": "our DFT code", "known_error": "In our tests on over 100 crystals, our DFT code's and VASP's mean charges of an element differed by 0.01 e in the median, and by about 0.3 e at most, in perchlorates, where our DFT code's match a calculation with all the electrons."}, "notes": ["Sites are numbered by element in the order of the structure's list, and are given only where an element's atoms differ by 0.05 e or more.", "A Bader charge is not an oxidation state: in a salt it's usually smaller, and in an alloy it also counts how the atoms share the space.", "Our own script averages the atoms' charges, and gives any maximum of the density on a bond between two like atoms of a non-metal or metalloid to those atoms.", "Electrons between the atoms, as in an electride, count as an atom's unless the density has a maximum there.", "The values leave out spin–orbit coupling."], "values": {"mean_charges_e": {"Sc": 1.67, "Ag": 0.05, "Au": -1.35}, "charges_of_unlike_sites_e": {"Au1": -1.66, "Au2": -0.95, "Au3": -1.59}, "mean_basin_volumes_Å3": {"Sc": 10.8, "Ag": 16.9, "Au": 25.8}}, "structure": {"cell": {"a": 3.396, "c": 16.42}, "sites": [["Sc", "2g", 0, 0, 0.1903], ["Sc", "2g", 0, 0, 0.3973], ["Ag", "1a", 0, 0, 0], ["Au", "1d", 0.5, 0.5, 0.5], ["Au", "2h", 0.5, 0.5, 0.0968], ["Au", "2h", 0.5, 0.5, 0.2967]], "relaxed_in": "r²SCAN", "starting_structure": "a calculated one from the Alexandria database"}, "ground_state": {"method": "r²SCAN", "program": "our DFT code", "energy_above_hull_meV_per_atom": 51, "magnetic_order": "none"}, "run_times": {"this_property": ["Our DFT code, r²SCAN single point with Bader charges (10 atoms, 484 k-points): 41 s on 4 vCPUs (Intel Xeon)."]}}